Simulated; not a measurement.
{"formula": "KNa2BO3", "space_group": "Pmmn", "property": "dielectric response", "method": {"name": "r²SCAN perturbation theory, at 0 K", "program": "dft", "known_error": "In our tests against measurements, in r²SCAN, electronic permittivities of main-group and closed-shell compounds were typically 4% too high (65 crystals), and static ones under 20 were 4% off (85, mostly measured at room temperature)."}, "notes": ["The indices and the reflectance, at normal incidence, hold well below the gap and above the vibrations, and the polarisability is by Clausius and Mossotti's relation. A single permittivity is a mean over directions, and the single index and the reflectance follow from the mean electronic permittivity. The principal indices are listed lowest first, and the birefringence is their spread.", "Tensors have x along a and y in the plane of a and b, and a Born tensor is that of the atom at its site's listed position, with a row for each direction of the field. An element's sites are numbered in the structure's order.", "The listed frequencies are harmonic, at Γ and transverse, with each degenerate set given once. Stability away from Γ wasn't calculated.", "The remaining notes are on the crystal's structure and ground state.", "The gap in r²SCAN is typically 20 to 30% too narrow, by our tests."], "values": {"static_permittivity": 6.36, "electronic_permittivity": 2.39, "ionic_permittivity": 3.96, "refractive_index": 1.55, "principal_refractive_indices": [1.505, 1.562, 1.572], "birefringence": 0.067, "reflectance_below_the_gap": 0.046, "electronic_polarisability_Å3_per_formula_unit": 7.01, "static_permittivity_tensor": [[6.13, 0, 0], [0, 6.65, 0], [0, 0, 6.29]], "electronic_permittivity_tensor": [[2.44, 0, 0], [0, 2.27, 0], [0, 0, 2.47]], "born_charges_e": [{"site": "K", "mean": 1.14, "tensor": [[1.26, 0, 0], [0, 1.15, 0], [0, 0, 1.03]]}, {"site": "Na", "mean": 1.0, "tensor": [[0.95, 0, 0], [0, 1.0, -0.08], [0, -0.08, 1.04]]}, {"site": "B", "mean": 1.68, "tensor": [[2.45, 0, 0], [0, 0.2, 0], [0, 0, 2.4]]}, {"site": "O1", "mean": -1.63, "tensor": [[-1.42, 0, 0], [0, -1.16, 0], [0, 0, -2.31]]}, {"site": "O2", "mean": -1.6, "tensor": [[-2.1, 0, -0.38], [0, -1.1, 0], [-0.41, 0, -1.6]]}], "infrared_active_frequencies_cm-1": [106, 136, 154, 180, 191, 223, 267, 278, 279, 309, 553, 611, 788, 909, 1162, 1254], "permittivity_that_each_adds": [0.81, 0.3, 0.62, 0.03, 0.25, 0.15, 0.53, 0.48, 0.46, 0.06, 0.01, 0.0, 0.02, 0.0, 0.14, 0.11], "other_optical_frequencies_cm-1": [101, 115, 117, 126, 137, 150, 168, 194, 197, 222, 223, 235, 264, 270, 277, 279, 286, 561, 609, 791, 908, 1193, 1255], "highest_polar_longitudinal_frequency_cm-1": 1340}, "structure": {"origin_choice": 2, "cell": {"a": 5.581, "b": 5.983, "c": 5.55}, "sites": [["K", "2a", 0.25, 0.25, 0.0779], ["Na", "4e", 0.25, 0.5208, 0.6255], ["B", "2b", 0.25, 0.75, 0.2041], ["O", "2b", 0.25, 0.75, 0.9558], ["O", "4f", 0.5371, 0.25, 0.6648]], "relaxed_in": "r²SCAN", "starting_structure": "a measured one from the Crystallography Open Database"}, "ground_state": {"method": "r²SCAN", "program": "dft", "energy_above_hull_meV_per_atom": 0, "magnetic_order": "none"}, "notes_on_the_results": {"notes": ["Of the 3.96 that the ions add to the mean permittivity, 0.81 comes from the vibration at 106 cm⁻¹ (kinetic energy 71% K, 14% Na and 14% O), 0.62 from that at 154 cm⁻¹ (70% K and 22% O) and 0.53 from that at 267 cm⁻¹ (49% O and 44% Na). The polar vibrations' mean frequency, weighted by what each adds and taken over inverse squares, is 165 cm⁻¹.", "The lowest optical vibration's kinetic energy is 92% K, and the highest one's 74% B and 26% O.", "The structure's symmetry forbids piezoelectricity."]}, "run_times": {"this_property": ["r²SCAN DFPT Γ-point phonons, permittivity and Born charges with their ground state (14 atoms, 54 k-points, further k-points of its own for the field's response): 24 s on 16 vCPUs (AMD EPYC)."]}}